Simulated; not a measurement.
{"formula": "Al5P3S3", "space_group": "Pmm2", "property": "dielectric response", "method": {"name": "r²SCAN perturbation theory, at 0 K", "program": "dft", "known_error": "In our tests against measurements, in r²SCAN, electronic permittivities of main-group and closed-shell compounds were typically 4% too high (65 crystals), and static ones under 20 were 4% off (85, mostly measured at room temperature)."}, "notes": ["The indices and the reflectance, at normal incidence, hold well below the gap and above the vibrations, and the polarisability is by Clausius and Mossotti's relation. A single permittivity is a mean over directions, and the single index and the reflectance follow from the mean electronic permittivity. The principal indices are listed lowest first, and the birefringence is their spread.", "Tensors have x along a and y in the plane of a and b, and a Born tensor is that of the atom at its site's listed position, with a row for each direction of the field. An element's sites are numbered in the structure's order.", "The listed frequencies are harmonic, at Γ and transverse, with each degenerate set given once. Stability away from Γ wasn't calculated.", "The static permittivity is for a cell that keeps its shape, so it leaves out any part from a piezoelectric strain.", "The remaining notes are on the crystal's structure and ground state.", "The gap in r²SCAN is typically 20 to 30% too narrow, by our tests."], "caution": "Some of these results are doubtful; see the notes after them.", "structure": {"cell": {"a": 3.793, "b": 11.369, "c": 5.44}, "sites": [["Al", "1a", 0, 0, 0], ["Al", "2g", 0, 0.3432, 0.0155], ["Al", "2h", 0.5, 0.171, 0.5041], ["P", "1c", 0.5, 0, 0.2571], ["P", "2g", 0, 0.1739, 0.7588], ["S", "1b", 0, 0.5, 0.7837], ["S", "2h", 0.5, 0.336, 0.2645]], "relaxed_in": "r²SCAN", "starting_structure": "a calculated one from the Alexandria database"}, "values": {"static_permittivity": 8.34, "electronic_permittivity": 5.76, "ionic_permittivity": 2.58, "refractive_index": 2.4, "principal_refractive_indices": [2.375, 2.404, 2.424], "birefringence": 0.05, "reflectance_below_the_gap": 0.17, "electronic_polarisability_Å3_per_formula_unit": 34.4, "static_permittivity_tensor": [[9.23, 0, 0], [0, 7.86, 0], [0, 0, 7.94]], "electronic_permittivity_tensor": [[5.88, 0, 0], [0, 5.64, 0], [0, 0, 5.78]], "born_charges_e": [{"site": "Al1", "mean": 2.06, "tensor": [[2.22, 0, 0], [0, 1.78, 0], [0, 0, 2.17]]}, {"site": "Al2", "mean": 2.64, "tensor": [[2.71, 0, 0], [0, 3.11, -0.54], [0, 0.53, 2.11]]}, {"site": "Al3", "mean": 2.26, "tensor": [[2.27, 0, 0], [0, 1.98, 0.01], [0, 0.02, 2.52]]}, {"site": "P1", "mean": -2.02, "tensor": [[-2.19, 0, 0], [0, -1.68, 0], [0, 0, -2.21]]}, {"site": "P2", "mean": -2.03, "tensor": [[-2.11, 0, 0], [0, -1.86, -0.05], [0, -0.16, -2.11]]}, {"site": "S1", "mean": -1.9, "tensor": [[-1.05, 0, 0], [0, -3.38, 0], [0, 0, -1.26]]}, {"site": "S2", "mean": -1.94, "tensor": [[-2.36, 0, 0], [0, -1.6, 0.68], [0, 0.43, -1.88]]}], "infrared_active_frequencies_cm-1": [88, 102, 124, 146, 155, 156, 162, 207, 221, 221, 273, 342, 355, 358, 389, 400, 417, 424, 434, 435, 439, 448, 456, 460, 509, 526], "permittivity_that_each_adds": [0.2, 0.01, 0.09, 0.04, 0.01, 0.04, 0.02, 0.02, 0.05, 0.01, 0.02, 0.0, 0.41, 0.01, 0.06, 0.03, 0.01, 0.0, 0.23, 0.23, 0.26, 0.39, 0.02, 0.27, 0.04, 0.1], "other_optical_frequencies_cm-1": [78, 151, 356, 439], "highest_polar_longitudinal_frequency_cm-1": 555}, "ground_state": {"method": "r²SCAN", "program": "dft", "energy_above_hull_meV_per_atom": 11, "magnetic_order": "none"}, "notes_on_the_results": {"notes": ["The k-mesh may be coarse for the vibrations. It wasn't refined further, since a small error in their forces would change the static permittivity by under 4%.", "Of the 2.58 that the ions add to the mean permittivity, 0.41 comes from the vibration at 355 cm⁻¹ (kinetic energy 52% S and 47% Al), 0.39 from that at 448 cm⁻¹ (53% Al and 47% P) and 0.27 from that at 460 cm⁻¹ (51% Al and 46% P). The lowest vibration that adds 0.1 or more is at 88 cm⁻¹ (77% S, 12% P and 11% Al), and adds 0.20. The polar vibrations' mean frequency, weighted by what each adds and taken over inverse squares, is 226 cm⁻¹.", "The lowest optical vibration's kinetic energy is 46% Al, 34% S and 20% P, and the highest one's 53% Al and 42% S."]}, "run_times": {"this_property": ["r²SCAN DFPT Γ-point phonons, permittivity and Born charges with their ground state (11 atoms, 64 k-points, further k-points of its own for the field's response): 35 s on 16 vCPUs (AMD EPYC)."]}}